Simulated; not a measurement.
{"formula": "V12O29", "space_group": "P-1", "property": "relaxed structure and formation energy", "method": {"name": "r²SCAN+U (U = 1 eV on V)", "program": "dft", "known_error": "On oxides and halides with a U in our tests, it missed measured formation enthalpies by 0.03 eV per atom and volumes by 1% on average. Its competing phases and elements may have used any of our builds. Put on one zero, their energies agreed within 0.13 meV per atom in nine of ten, but about one magnetic run in fifty ended in another state."}, "notes": ["A learned potential took the relaxation's first steps, and DFT finished it. No distortion of lower symmetry was looked for, except any that an order of spins or orbitals brings, so the crystal may be unstable against one.", "The hull is built from a list of measured and predicted phases of these elements, in the same method. Most of those were relaxed by a learned potential and then loosely by DFT, which in a few left the potential's cell as it was.", "The energies of the metals with a U, and of O₂, F₂ and Cl₂, each have a shift that is fitted to measured formation enthalpies.", "A label such as V1 counts that element's sites, in the structure's order.", "The formation energy is relative to V's fitted energy and O₂'s fitted energy.", "In our tests on six oxides and oxyhalides of Ti or V with one d electron, the gap in r²SCAN with a U was 0.1 to 0.7 eV too narrow in three, but about 0.8 too wide in the three whose measured gaps are only 0.1 to 0.2 eV.", "r²SCAN+U can choose the wrong magnetic order, or give one to a crystal that really has none.", "A U can give moments to a compound with one d electron that really has none, as it does the metal SrVO₃, and VO₂, whose ions really pair.", "With a U, an order of the d orbitals can distort a crystal far more than it really does."], "caution": "Some of these results are doubtful; see the notes after them.", "structure": {"cell": {"a": 7.184, "b": 10.15, "c": 14.14, "alpha": 78.09, "beta": 82.69, "gamma": 89.99}, "sites": [["V", "2i", 0.0411, 0.3584, 0.3311], ["V", "2i", 0.054, 0.0367, 0.2848], ["V", "2i", 0.0995, 0.2914, 0.1076], ["V", "2i", 0.1603, 0.472, 0.8574], ["V", "2i", 0.1747, 0.1534, 0.7996], ["V", "2i", 0.2187, 0.4063, 0.6262], ["V", "2i", 0.2803, 0.588, 0.3798], ["V", "2i", 0.3252, 0.8474, 0.2008], ["V", "2i", 0.3386, 0.533, 0.1435], ["V", "2i", 0.4026, 0.7123, 0.8906], ["V", "2i", 0.4457, 0.9632, 0.7157], ["V", "2i", 0.4571, 0.6428, 0.6682], ["O", "2i", 0.0075, 0.2722, 0.4368], ["O", "2i", 0.0259, 0.0007, 0.3979], ["O", "2i", 0.0345, 0.5454, 0.3579], ["O", "2i", 0.062, 0.2259, 0.2558], ["O", "2i", 0.0667, 0.8667, 0.2376], ["O", "2i", 0.0907, 0.4897, 0.1685], ["O", "2i", 0.1011, 0.1395, 0.0985], ["O", "2i", 0.132, 0.3782, 0.969], ["O", "2i", 0.1454, 0.1104, 0.9127], ["O", "2i", 0.1466, 0.6542, 0.8851], ["O", "2i", 0.1824, 0.3351, 0.7762], ["O", "2i", 0.1866, 0.9814, 0.7495], ["O", "2i", 0.2002, 0.5928, 0.6995], ["O", "2i", 0.2218, 0.2557, 0.6134], ["O", "2i", 0.2495, 0.5025, 0.5016], ["O", "2i", 0.2794, 0.7427, 0.3834], ["O", "2i", 0.2978, 0.4039, 0.309], ["O", "2i", 0.312, 0.019, 0.2502], ["O", "2i", 0.3225, 0.6626, 0.2199], ["O", "2i", 0.3402, 0.3453, 0.1135], ["O", "2i", 0.3525, 0.8917, 0.0879], ["O", "2i", 0.3659, 0.6225, 0.0325], ["O", "2i", 0.4001, 0.8656, 0.8983], ["O", "2i", 0.4244, 0.5159, 0.8342], ["O", "2i", 0.4347, 0.1327, 0.763], ["O", "2i", 0.4401, 0.7752, 0.7421], ["O", "2i", 0.4634, 0.4551, 0.6419], ["O", "2i", 0.4743, 0.0009, 0.6026], ["O", "2i", 0.4765, 0.7275, 0.5621]], "relaxed_in": "r²SCAN+U (U = 1 eV on V)", "before_relaxation": {"source": "a calculated one from the Materials Project", "space_group": "C2/m", "cell": {"a": 28.451, "b": 3.671, "c": 10.327, "beta": 102.33}, "sites": [["V", "4i", 0.0625, 0, 0.0862], ["V", "4i", 0.1488, 0, 0.3432], ["V", "4i", 0.1785, 0, 0.0266], ["V", "4i", 0.3025, 0, 0.2074], ["V", "4i", 0.3921, 0, 0.4679], ["V", "4i", 0.4137, 0, 0.1443], ["O", "2a", 0, 0, 0], ["O", "4i", 0.0584, 0, 0.2406], ["O", "4i", 0.0993, 0, 0.9026], ["O", "4i", 0.1246, 0, 0.5149], ["O", "4i", 0.1385, 0, 0.161], ["O", "4i", 0.1932, 0, 0.8399], ["O", "4i", 0.206, 0, 0.388], ["O", "4i", 0.2365, 0, 0.1223], ["O", "4i", 0.2984, 0, 0.3614], ["O", "4i", 0.3334, 0, 0.0247], ["O", "4i", 0.3691, 0, 0.6354], ["O", "4i", 0.3767, 0, 0.2786], ["O", "4i", 0.4289, 0, 0.961], ["O", "4i", 0.4494, 0, 0.5025], ["O", "4i", 0.4672, 0, 0.2336]]}}, "values": {"formation_energy_eV_per_atom": -2.292, "energy_above_hull_meV_per_atom": 29, "band_gap_eV": 0.14, "gap_is_direct": false, "least_direct_gap_eV": 0.42, "density_g_per_cm3": 3.57, "volume_Å3_per_atom": 12.2, "magnetic_order": "ferromagnetic", "kind_of_order_is_decided_in_this_method": true, "net_moment_μB_per_formula_unit": 2.0, "dimensions_of_bonding": 3, "is_polar": false, "nearest_neighbours_Å": {"V–O": 1.55}, "neighbours": {"V1, V3, V4 and V12": "6 O (1 at 1.56 to 1.65, 4 at 1.83 to 2.05 and 1 at 2.30 to 2.42 Å) [VO₆ octahedron, uneven bonds, angles 71 to 108°]", "V2, V5, V8 and V11": "5 O (1 at 1.55 and 4 at 1.80 to 2.01 Å) [distorted VO₅ square pyramid; 1 more O at 2.55 to 2.60 Å]", "V6": "6 O (1 at 1.58, 4 at 1.82 to 2.08 and 1 at 2.33 Å) [VO₆ octahedron, uneven bonds, angles 72 to 107°]", "V7": "6 O (4 at 1.58 to 1.90 and 2 at 2.21 to 2.29 Å) [VO₆ octahedron, uneven bonds, angles 72 to 106°]", "V9": "6 O (5 at 1.63 to 2.04 and 1 at 2.42 Å) [VO₆ octahedron, uneven bonds, angles 76 to 104°]", "V10": "6 O (1 at 1.58, 4 at 1.94 to 2.05 and 1 at 2.29 Å) [VO₆ octahedron, uneven bonds, angles 71 to 108°]", "O1, O2, O7, O9, O14, O16, O21, O23, O28 and O29": "1 V at 1.55 to 1.58 Å", "O3, O4, O5, O10, O12, O18, O20, O25, O26 and O27": "3 V at 1.83 to 2.05 Å", "O6, O13, O17 and O24": "4 V (2 at 1.81 to 1.92 and 2 at 2.29 to 2.42 Å, the nearest two 143 to 149° apart)", "O8 and O22": "2 V (1 at 1.63 to 1.65 and 1 at 1.96 to 2.01 Å) (172 to 173° apart)", "O11": "3 V (1 at 1.80, 1 at 1.97 and 1 at 2.08 Å)", "O15": "2 V at 1.75 and 1.82 Å (177° apart)", "O19": "3 V (1 at 1.84, 1 at 1.86 and 1 at 2.21 Å, the nearest two 138° apart)"}, "shortest_distances_of_other_pairs_Å": {"V–V": 3.04}, "lowest_mixture_of_other_formulas": [{"formula": "V2O5", "space_group": "P4/n", "share_of_atoms": 0.768, "formation_energy_eV_per_atom": -2.296, "structure_is_from": "our own calculations"}, {"formula": "V6O13", "space_group": "Cm", "share_of_atoms": 0.232, "formation_energy_eV_per_atom": -2.406, "structure_is_from": "the Materials Project"}], "energy_above_that_mixture_meV_per_atom": 29}, "notes_on_the_results": {"notes": ["The crystal's relaxation began in space group C2/m with 41 atoms in the primitive cell, and didn't keep that symmetry.", "Through its 5 to 6 O, each V shares edges with 2 to 5 V, and corners with 3 to 4 V (V–O–V 106 to 177°).", "The V₂O₅ in the mixture lies 11 meV per atom below a measured form, which is in space group Pmmn (COD 2020756).", "No other structure of this formula was found to lie lower.", "Occupations of the d shells' natural orbitals, out of 1 for each spin, with U = 1 eV on V: V6, majority 0.40, 0.33 × 2, 0.31, 0.23 and minority 0.40, 0.33 × 2, 0.31, 0.22; V7, 0.39, 0.33 × 2, 0.31, 0.24 in both spins; V5, majority 0.41, 0.34 × 2, 0.31, 0.26 and minority 0.40, 0.33 × 2, 0.31, 0.20; V8, majority 0.41, 0.34, 0.33, 0.32, 0.22 and minority 0.41, 0.33 × 2, 0.32, 0.20. Other sites are left out.", "The electrons with a U may settle in several states, and this is the lowest that a search found in this cell. The orbitals with a U have less symmetry than the starting structure, and the atoms were free to follow.", "The band gap is indirect, from the zone-boundary point k = (0.5, 0.5, 0.5) to the zone-boundary point k = (0, 0.5, 0.5). Both edges of the gap belong to the majority spin. The least direct gap within one spin lies at the zone-boundary point k = (0, 0.5, 0). Here k is in the reciprocal axes of the conventional cell."]}, "run_times": {"relaxation_and_ground_state": ["The learned potential PET-OMat, first guess at the structure, which DFT may not use (41 atoms): 9 s on 4 vCPUs (Intel Xeon).", "r²SCAN+U single point, 3 runs (41 atoms, spin-polarised): from 48 s to 70 s (both of those: 40 k-points) on 4 vCPUs, summing to 2.8 min.", "r²SCAN+U single point, 21 runs: from 8 s (41 atoms, 60 k-points, light settings) to 5.2 min (82 atoms, 160 k-points, spin-polarised) on 16 vCPUs, summing to 21 min.", "r²SCAN+U search for the lowest filling of the orbitals (41 atoms, 10 k-points, spin-polarised, light settings): 14 min on 4 vCPUs (Intel Xeon Platinum 8488C).", "r²SCAN+U search for the lowest filling of the orbitals (82 atoms, 4 k-points, spin-polarised, light settings): 43 s on 16 vCPUs (AMD EPYC).", "r²SCAN+U relaxation, 2 runs (spin-polarised): 3.2 min (41 atoms, 80 k-points, 11 steps) and 26 min (82 atoms, 48 k-points, 17 steps) on 16 vCPUs.", "r²SCAN+U relaxation (41 atoms, 80 k-points, spin-polarised, 11 steps): 11 s on one H100 GPU.", "r²SCAN+U single point, 3 runs (82 atoms, spin-polarised): from 16 min to 59 min (both of those: 40 k-points, light settings) on 32 vCPUs (Intel Xeon), summing to 1.7 h.", "r²SCAN+U single point, 4 runs (spin-polarised): from 71 s (82 atoms, 8 k-points, light settings) to 14 min (41 atoms, 320 k-points) on 16 vCPUs (AMD EPYC), summing to 37 min.", "r²SCAN+U single point (82 atoms, 160 k-points, spin-polarised): 91 s on one H100 GPU.", "r²SCAN+U single point with band energies, 2 runs (82 atoms, 160 k-points, spin-polarised): 8.5 min (bands at 77 k-points) and 11 min (bands at 108 k-points) on 16 vCPUs (AMD EPYC).", "Together these used 83 vCPU-hours and 1.7 min of an H100."]}}